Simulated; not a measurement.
{"formula": "Li2PaMoO6", "space_group": "P-1", "property": "Bader charges", "method": {"name": "r²SCAN, with Bader's analysis of the density", "program": "our DFT code", "known_error": "In our tests on over 100 crystals, our DFT code's and VASP's mean charges of an element differed by 0.01 e in the median, and by about 0.3 e at most, in perchlorates, where our DFT code's match a calculation with all the electrons."}, "notes": ["A Bader charge is not an oxidation state: in a salt it's usually smaller, and in an alloy it also counts how the atoms share the space.", "Our own script averages the atoms' charges, and gives any maximum of the density on a bond between two like atoms of a non-metal or metalloid to those atoms.", "The values leave out spin–orbit coupling.", "The remaining notes are on the crystal's structure and ground state.", "Few compounds of Pa have been made, so a missing competing phase is likelier than usual.", "r²SCAN can choose the wrong magnetic order, or give one to a crystal that really has none."], "caution": "The crystal's structure or ground state is in some doubt; see the notes after the results.", "structure": {"cell": {"a": 5.133, "b": 5.181, "c": 5.818, "alpha": 64.72, "beta": 64.15, "gamma": 60.55}, "sites": [["Li", "2i", 0.2119, 0.194, 0.3878], ["Pa", "1a", 0, 0, 0], ["Mo", "1h", 0.5, 0.5, 0.5], ["O", "2i", 0.1188, 0.7633, 0.723], ["O", "2i", 0.2633, 0.5885, 0.2823], ["O", "2i", 0.3901, 0.1289, 0.7267]], "relaxed_in": "r²SCAN", "starting_structure": "a calculated one from the Alexandria database"}, "values": {"mean_charges_e": {"Li": 0.9, "Pa": 3.0, "Mo": 2.65, "O": -1.24}, "mean_basin_volumes_Å3": {"Li": 3.0, "Pa": 16.0, "Mo": 9.3, "O": 14.2}}, "ground_state": {"method": "r²SCAN", "program": "our DFT code", "energy_above_hull_meV_per_atom": 103, "magnetic_order": "ferromagnetic", "kind_of_order_is_decided_in_this_method": false}, "notes_on_the_results": {"notes": ["The remaining notes are on the crystal's structure and ground state.", "The magnetic order is undecided, since the lowest states are too close to rank with confidence.", "The gap depends on the order: in r²SCAN and on the same k-points, another state, with opposed spins and no net moment, has a gap that is 0.23 eV wider.", "Without a U, the gap in r²SCAN of a compound with moments on an open d shell can be several times too narrow."]}, "run_times": {"this_property": ["Our DFT code, r²SCAN single point with Bader charges (10 atoms, 384 k-points, spin-polarised): 14 s on 16 vCPUs (AMD EPYC)."]}}